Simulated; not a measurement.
{"formula": "OsP2", "space_group": "Pnnm", "property": "relaxed structure and formation energy", "method": {"name": "r²SCAN", "program": "our DFT code", "known_error": "On compounds other than oxides and halides in our tests, it missed measured formation enthalpies by 0.06 eV per atom and volumes by 1.6% on average. Its competing phases and elements may have used any of our builds. Put on one zero, their energies agreed within 0.13 meV per atom in nine of ten, but about one magnetic run in fifty ended in another state."}, "notes": ["A learned potential took the relaxation's first steps, and DFT finished it. No distortion of lower symmetry was looked for, except any that an order of spins or orbitals brings, so the crystal may be unstable against one.", "The values with spin–orbit coupling rest on a further run, with no atom moved. All the others leave it out. In our tests on six compounds, our DFT code and VASP differed by 0.01 eV per atom on average in the coupling's effect on the formation energy.", "The hull is built from a list of measured and predicted phases of these elements, in the same method. Most of those were relaxed by a learned potential and then loosely by DFT, which in a few left the potential's cell as it was.", "In our tests the cohesive energies of 22 transition metals missed by 0.4 eV per atom on average, and a compound carries its elements' errors in proportion.", "The formation energy is relative to hcp Os and black P (measured enthalpies usually start from red P or else from white P, which lies higher).", "Our list of phases has no other structure of this formula, so none was compared."], "structure": {"cell": {"a": 5.101, "b": 5.909, "c": 2.943}, "sites": [["Os", "2a", 0, 0, 0], ["P", "4g", 0.1633, 0.3729, 0]], "relaxed_in": "r²SCAN", "before_relaxation": {"source": "a measured one from the Crystallography Open Database", "space_group": "Pnnm", "cell": {"a": 5.101, "b": 5.902, "c": 2.918}, "sites": [["Os", "2a", 0, 0, 0], ["P", "4g", 0.1634, 0.3723, 0]]}}, "values": {"formation_energy_eV_per_atom": -0.607, "energy_above_hull_meV_per_atom": 0, "cohesive_energy_eV_per_atom": 5.57, "band_gap_eV": 0.9, "gap_is_direct": false, "least_direct_gap_eV": 1.2, "density_g_per_cm3": 9.44, "volume_Å3_per_atom": 14.78, "magnetic_order": "none", "formation_energy_with_spin_orbit_eV_per_atom": -0.591, "band_gap_with_spin_orbit_eV": 0.87, "least_direct_gap_with_spin_orbit_eV": 1.04, "dimensions_of_bonding": 3, "is_polar": false, "nearest_neighbours_Å": {"P–P": 2.24, "Os–P": 2.36}, "neighbours": {"Os": "6 P (2 at 2.36 and 4 at 2.38 Å) and 2 Os at 2.94 Å [OsP₆ octahedron, angles 76 to 104°]", "P": "1 P at 2.24 Å and 3 Os (1 at 2.36 and 2 at 2.38 Å)"}, "lowest_mixture_of_other_formulas": [{"formula": "OsP3", "space_group": "P-1", "share_of_atoms": 0.889, "formation_energy_eV_per_atom": -0.538, "structure_is_by_analogy": true}, {"formula": "Os", "share_of_atoms": 0.111}], "energy_above_that_mixture_meV_per_atom": -129}, "measured": ["Measured at an unlisted temperature: a = 5.101 Å, b = 5.902 Å and c = 2.918 Å (Acta Chemica Scandinavica A 31, 253, 1977; COD 9009916). The relaxed volume is 1.0% larger. In the measured cell, the relaxed fractional coordinates put every atom within 0.01 Å of its measured place.", "The measured optical gap is 1.2 eV, at 300 K, by optical reflectance, on a polycrystal, taken here to be of the form with space group Pnnm (quoted by Strehlow and Cook, Journal of Physical and Chemical Reference Data, 1973).", "Measured: band gap 1.13 eV (powder, 298 K, diffuse reflectance).", "Measured: density 9.47 g/cm³ (orthorhombic).", "Measured: density 9.531 g/cm³ (loellingite, 298 K).", "Measured: formation enthalpy -31.5 kcal/mol (298 K).", "Measured: formation enthalpy -31.5 kcal/mol, or -0.455 eV/atom (298 K).", "Measured: volume 14.64 Å³/atom (diffraction).", "Measured: volume 14.45 Å³/atom (120 K, diffraction)."], "notes_on_the_results": {"notes": ["Through its 6 P, Os shares edges with 2 Os, and corners with 8 Os (Os–P–Os 123°).", "The relaxed crystal is itself among the listed phases, one from the Materials Project, and the Materials Project or the COD lists a sample in its space group.", "No moments survive from a start with parallel spins.", "The band gap is indirect, from a point near k = (0, 0.37, 0.19) to a point near k = (0, 0, 0.15). The least direct gap lies at a point near k = (0, 0, 0.06). Here k is in the reciprocal axes of the conventional cell.", "At its size, the gap in r²SCAN is typically 20 to 40% too narrow, by our tests, and can be under half the real one."]}, "run_times": {"relaxation_and_ground_state": ["The learned potential PET-MAD, first guess at the structure, which DFT may not use (6 atoms): 11 s on 4 vCPUs (AMD EPYC).", "Our DFT code, r²SCAN single point, 3 runs (6 atoms): from 5 s (144 k-points) to 8 s (420 k-points) on 4 vCPUs (Intel Xeon), summing to 20 s.", "Our DFT code, r²SCAN relaxation (6 atoms, 216 k-points, 6 steps): 11 s on 4 vCPUs (Intel Xeon).", "Our DFT code, r²SCAN single point with band energies, 4 runs (6 atoms, 270 k-points): from 6 s (bands at 7 k-points) to 11 s (bands at 248 k-points) on 4 vCPUs (Intel Xeon), summing to 32 s.", "Our DFT code, r²SCAN+SOC single point with band energies (6 atoms, 144 k-points, bands at 16 k-points): 10 s on 4 vCPUs (Intel Xeon).", "Together these used 5.6 vCPU-minutes."]}}